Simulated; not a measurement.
{"formula": "SbAs", "space_group": "R3m", "property": "relaxed structure and ground state", "method": {"name": "SCAN", "program": "VASP 6.6.1", "in_general": "The crystal is relaxed with density functional theory in VASP, a plane-wave PAW code, using SCAN, a meta-GGA functional, with spin. DFT starts from a learned potential's guess (PET-MAD or PET-OMat) where that lies near the starting structure, and from the starting structure too where the guess goes far. A few collinear magnetic orders are tried wherever a moment survives, and the relaxation keeps the starting symmetry unless such an order lowers it. All this is at 0 K, for perfectly ordered crystals, without zero-point energy, spin–orbit coupling, a Hubbard U or long-range dispersion forces. VASP gives the energies, forces and stresses, and our own optimiser moves the atoms and the cell, with the stress corrected for the finite cutoff.", "caveats": ["SbAs is usually described with Sb and As sharing the one site of arsenic's structure. This is an ordered model of it, in R3m."]}, "structure": {"cell": {"a": 4.07, "c": 10.597}, "sites": [["Sb", "3a", 0, 0, 0.232], ["As", "3a", 0, 0, 0.7651]], "relaxed_in": "SCAN", "starting_structure": "a guess, made by ordering Sb and As on the sites of arsenic's structure, in the cell of an entry of the Crystallography Open Database", "before_relaxation": {"space_group": "R3m", "cell": {"a": 4.025, "c": 10.837}, "sites": [["Sb", "3a", 0, 0, 0.232], ["As", "3a", 0, 0, 0.768]]}}, "values": {"volume_Å3_per_atom": 25.33, "density_g_per_cm3": 6.45, "formation_energy_eV_per_atom": 0.011, "band_gap_eV": 0.0, "magnetic_order": "none"}, "notes_on_the_results": {"notes": ["Relaxed SbAs: space group R3m, 2 atoms in the primitive cell, 25.33 Å³ per atom, 6.45 g/cm³", "Neighbours: Sb has 6 As (3 at 2.74 and 3 at 3.16 Å). As has 6 Sb (3 at 2.74 and 3 at 3.16 Å).", "The strongest bonds, judged by their lengths, form layers, but the longer bonds between those, of which the shortest is Sb–As at 3.16 Å, add up to enough for the network to count as three-dimensional. They wouldn't if all were about 0.1 Å longer, so calling it three-dimensional says little about how firmly the layers hold.", "Formation energy: 0.011 eV per atom, from rhombohedral Sb (space group R-3m) and grey As (space group R-3m).", "Magnetism: no moments survive from a start with parallel spins.", "Band gap (SCAN): none, as the valence and conduction bands overlap, by at least 0.42 eV. The density of states at the Fermi level, averaged over about 0.1 eV, is 0.10 per eV per atom."]}, "run_times": {"this_calculation": ["The learned potential PET-MAD, first guess at the structure, which DFT may not use (2 atoms): 29 s on 4 vCPUs (AMD EPYC).", "VASP, SCAN single point (2 atoms, 108 k-points, spin-polarised, light settings): 43 s on 4 vCPUs (AMD EPYC).", "The learned potential PET-OMat, finite-difference Hessian to precondition DFT's relaxation, 3 runs (2 atoms): 7 s each on 4 vCPUs (Intel Xeon), summing to 21 s.", "VASP, SCAN relaxation (2 atoms, 6×6×6 k-mesh, 4 steps): 2.5 min on 4 vCPUs (AMD EPYC).", "VASP, SCAN relaxation, 2 runs (2 atoms): 3.1 min (1,024 k-points, 4 steps) and 4.8 min (13×13×13 k-mesh, 3 steps) on 16 vCPUs (AMD EPYC).", "VASP, SCAN single point with band energies (2 atoms, 1,024 k-points, bands at 1,113 k-points): 12 min on 4 vCPUs (AMD EPYC).", "Together these used 3.2 vCPU-hours."]}}